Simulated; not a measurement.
{"formula": "Y2ZnGa9", "space_group": "P4/mmm", "property": "Bader charges", "method": {"name": "r²SCAN, with Bader's analysis of the density", "program": "our DFT code", "known_error": "In our tests on over 100 crystals, our DFT code's and VASP's mean charges of an element differed by 0.01 e in the median, and by about 0.3 e at most, in perchlorates, where our DFT code's match a calculation with all the electrons."}, "notes": ["Sites are numbered by element in the order of the structure's list, and are given only where an element's atoms differ by 0.05 e or more.", "A Bader charge is not an oxidation state: in a salt it's usually smaller, and in an alloy it also counts how the atoms share the space.", "Our own script averages the atoms' charges, and gives any maximum of the density on a bond between two like atoms of a non-metal or metalloid to those atoms.", "Electrons between the atoms, as in an electride, count as an atom's unless the density has a maximum there."], "values": {"mean_charges_e": {"Y": 1.51, "Zn": 0.09, "Ga": -0.35}, "charges_of_unlike_sites_e": {"Ga1": -0.19, "Ga2": -0.51, "Ga3": -0.48, "Ga4": -0.24}, "mean_basin_volumes_Å3": {"Y": 15.6, "Zn": 14.7, "Ga": 19.6}}, "structure": {"cell": {"a": 4.246, "c": 12.315}, "sites": [["Y", "2g", 0, 0, 0.3232], ["Zn", "1a", 0, 0, 0], ["Ga", "1c", 0.5, 0.5, 0], ["Ga", "2e", 0, 0.5, 0.5], ["Ga", "2h", 0.5, 0.5, 0.3465], ["Ga", "4i", 0, 0.5, 0.1441]], "relaxed_in": "r²SCAN", "starting_structure": "a calculated one from the Alexandria database"}, "ground_state": {"method": "r²SCAN", "program": "our DFT code", "energy_above_hull_meV_per_atom": 110, "magnetic_order": "none"}, "run_times": {"this_property": ["Our DFT code, r²SCAN single point with Bader charges (12 atoms, 384 k-points): 18 s on 4 vCPUs (AMD EPYC)."]}}